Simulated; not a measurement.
{"material": "amorphous In₇₂Zn₁₇Al₁₁ oxide", "nominal_atomic_percent": {"Al": 4.55, "In": 29.81, "O": 58.59, "Zn": 7.04}, "how_its_cells_were_made": "The learned potential PET-MAD-S 1.6 cooled 6 melts of about 99 atoms (starting temperature 3000 to 3300 K) at 67 to 220 K/ps, with its pressure corrected to DFT's, to 45% of their starting temperature, and then to 300 K in a few ps. VASP, in r²SCAN+rVV10 without spin, then relaxed each glass's atoms and volume at 0 K. Springs kept the hot anions from pairing. So fast a quench leaves more disorder than a real glass has, and the composition may really crystallise or unmix.", "cell": "Number 3 of 6. One cell's values scatter about the glass's.", "atoms_in_the_cell": {"Al": 4, "In": 30, "O": 58, "Zn": 7}, "structure": {"method": "A learned potential's quench, last relaxed in r²SCAN+rVV10 by our DFT code.", "cubic_cell_side_angstrom": 10.85, "positions_angstrom": {"Al": [[7.6, 2.5, 4.38], [8.95, 9.67, 4.6], [4.96, 9.59, 7.81], [7.53, 4.82, 7.7]], "In": [[3.69, 9.06, 10.62], [6.55, 0.68, 10.09], [1.28, 2.91, 7.22], [4.57, 4.66, 5.44], [3.72, 0.32, 2.04], [2.3, 6.88, 8.23], [9.83, 9.05, 10.57], [8.6, 0.39, 1.9], [0.67, 9.94, 7.28], [5.64, 6.89, 8.81], [0.88, 9.35, 3.77], [10.07, 6.37, 8.24], [6.02, 10.31, 4.66], [6.51, 8.85, 1.32], [3.18, 0.81, 5.69], [4.02, 7.52, 3.11], [10.53, 3.87, 1.91], [7.9, 4.13, 10.62], [1.47, 6.76, 0.53], [9.85, 1.38, 9.68], [6.7, 7.11, 5.43], [5.68, 2.46, 2.24], [9.36, 6.88, 2.69], [8.3, 9.42, 7.68], [6.75, 5.3, 2.62], [5.95, 1.87, 7.1], [9.48, 4.86, 5.33], [1.53, 5.8, 4.89], [4.6, 4.12, 9.8], [3.26, 1.23, 9.31]], "O": [[2.57, 3.24, 9.03], [5.31, 6.1, 3.93], [6.48, 4.98, 9.21], [3.85, 5.92, 9.29], [0.46, 4.78, 6.47], [4.75, 10.46, 9.33], [2.11, 7.63, 3.97], [8.54, 6.05, 6.79], [3.4, 6.46, 1.44], [4.19, 2.77, 6.33], [10.32, 2.11, 7.79], [2.94, 4.53, 3.99], [7.5, 9.84, 3.14], [1.96, 9.87, 5.57], [2.09, 0.78, 7.65], [7.43, 7.12, 1.82], [0.11, 2.64, 0.06], [2.65, 0.28, 0.17], [0.86, 5.81, 9.44], [9.91, 0.01, 3.63], [8.96, 4.66, 8.92], [4.95, 10.85, 6.59], [9.26, 2.85, 4.88], [8.88, 7.91, 9.08], [1.84, 10.74, 2.71], [6.22, 3.59, 4.03], [5.93, 4.14, 0.92], [10.2, 10.28, 8.89], [3.08, 6.2, 6.27], [1.53, 2.08, 5.27], [5.62, 0.7, 1.13], [4.51, 0.79, 3.94], [7.76, 2.07, 2.67], [10.57, 7.73, 1.19], [10.25, 0.07, 0.67], [3.6, 8.52, 7.75], [4.92, 8.52, 4.83], [7.46, 0.51, 8.14], [4.43, 9.16, 1.86], [8.08, 2.05, 10.6], [7.47, 3.27, 6.88], [6.34, 8.52, 7.74], [7.84, 10.01, 0.22], [9.98, 8.28, 4.13], [8.05, 5.95, 4.18], [1.39, 4.77, 1.11], [0.61, 2.3, 2.72], [5.2, 2.23, 9.2], [8.76, 4.82, 1.55], [9.65, 10.37, 6.21], [0.61, 7.79, 7.31], [3.58, 2.69, 2.0], [5.49, 8.05, 10.5], [7.62, 8.97, 5.58], [7.21, 1.1, 5.37], [1.93, 8.27, 10.06], [10.72, 5.37, 3.61], [5.97, 5.68, 6.8]], "Zn": [[0.99, 0.97, 1.24], [2.31, 2.74, 3.57], [10.69, 1.58, 4.37], [3.18, 4.64, 1.97], [1.13, 4.01, 10.1], [3.2, 8.25, 5.81], [8.82, 1.54, 6.74]]}}, "density": {"method": "The volume that VASP's r²SCAN+rVV10 gave after the learned potential's quench.", "known_error": "It was 4% from the measured density (root mean square) in 45 oxide glasses and dense films.", "g_per_cm3": 6.42}, "thermal_conductivity": {"method": "Calculated by the harmonic theory of Allen and Feldman, in r²SCAN+rVV10 without spin, by our plane-wave PAW DFT code. That relaxed the cell's atoms again at its volume, to 0.003 eV/Å, and found its force constants by perturbation theory, at 500 eV and Γ. They were interpolated to 4×4×4 wavevectors, with the long-ranged forces of the Born charges. A mode's diffusivity sums its couplings to the others by the heat flux, and we gave that sum's delta function a Gaussian's standard deviation of 1 meV, which is four spacings of the lower half of the modes. The modes have Bose–Einstein statistics, and the structure is frozen at every temperature. Anharmonicity, the long free paths of sound waves, any electrons' heat and a film's interfaces are left out.", "known_error": "It usually reads low, and it failed its check on films. For about 55 bulk oxide glasses at room temperature, it gave a median 0.8 of the measured value, and 0.65 to 1.1 for eight in ten. About a quarter of those were measured as diffusivities, which we multiplied by our own heat capacities. For 19 oxide and nitride films the median was 0.8 too, but that range was 0.5 to 1.6, and it predicted the changes between one laboratory's films no better than assuming none. In–Zn and In–Ga–Zn oxides read 0.45 to 0.75, and no oxide of Hf or Zr could be checked. Other temperatures are nearly unchecked, and the cold values can be much lower still, as Si₃N₄'s was at 100 K.", "at_300_k_w_per_m_k": 0.776, "along_x_y_and_z_at_300_k_w_per_m_k": [0.774, 0.787, 0.768], "by_temperature_w_per_m_k": {"100 K": 0.441, "150 K": 0.577, "200 K": 0.67, "250 K": 0.733, "300 K": 0.776, "400 K": 0.828, "500 K": 0.855, "600 K": 0.871}}, "dielectric_response": {"method": "Perturbation theory in r²SCAN+rVV10 by our DFT code, on a shifted 2×2×2 mesh, with the ions' part from the harmonic modes at Γ. One soft mode can dominate that part in a cell.", "known_error": "These weren't themselves checked against measurements. In 356 oxide cells both constants were a median 2% above those of a method in VASP, whose static constant erred by about 25% against measured oxides. That one was 1.6 to 1.8 times too high for five of nine films with much La or Zr, and only 0.4 to 0.6 of the four highest measured constants, those of Nb₂O₅, SrTa₂O₆, LaLuO₃ and a bismuth borate.", "electronic_dielectric_constant": 4.36, "static_dielectric_constant": 14.2, "mean_born_charges_e": {"Al": 2.78, "In": 3.23, "O": -2.12, "Zn": 2.15}}, "notes_on_the_results": {"remarks": ["3 of the 6 melts showed Bragg peaks at first, and ended amorphous only when cooled again, faster."]}, "run_times": ["r²SCAN+rVV10 relaxation, perturbation theory with a field and Allen–Feldman sums in our DFT code (99 atoms): 612 s on 16 vCPUs (AMD EPYC)."]}